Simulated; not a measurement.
{"formula": "Gd3AlS6", "space_group": "Cmc2_1", "property": "altermagnetism and spin splitting", "method": {"name": "r²SCAN", "program": "dft", "known_error": "Its classing of a given order agreed with a second analysis for all 137 antiferromagnets in our tests, and r²SCAN overstated the largest splitting by 40% in the one metal that we set against photoemission (Yang et al., arXiv:2405.12575)."}, "notes": ["These values belong to the calculated collinear order, which may well not be the real one, and another order would have others.", "The remaining notes are on the crystal's structure and ground state.", "The gap in r²SCAN is typically 20 to 30% too narrow, by our tests.", "r²SCAN can choose the wrong magnetic order, or give one to a crystal that really has none."], "caution": "Some of these results are doubtful; see the notes after them.", "values": {"is_altermagnet": true, "largest_spin_moment_within_a_sphere_μB": 6.97, "wave_type": "d", "mean_splitting_in_the_top_1_eV_of_filled_states_eV": 0.009, "mean_splitting_in_the_bottom_1_eV_of_empty_states_eV": 0.004, "largest_splitting_in_those_filled_states_eV": 0.055, "is_clearly_below_other_sorts_of_order": false, "best_other_order_less_best_altermagnet_meV_per_magnetic_atom": 0.0}, "structure": {"cell": {"a": 10.781, "b": 13.388, "c": 6.495}, "sites": [["Gd", "4a", 0, 0.0999, 0], ["Gd", "8b", 0.1846, 0.3995, 0.0837], ["Al", "4a", 0, 0.3003, 0.6253], ["S", "4a", 0, 0.2833, 0.2808], ["S", "4a", 0, 0.4575, 0.7612], ["S", "8b", 0.1623, 0.0279, 0.2916], ["S", "8b", 0.163, 0.2346, 0.7941]], "relaxed_in": "r²SCAN", "starting_structure": "a guess, made by putting other elements into another crystal's structure, and relaxing or resizing it with learned potentials"}, "ground_state": {"method": "r²SCAN", "program": "dft", "energy_above_hull_meV_per_atom": 0, "magnetic_order": "antiferromagnetic", "kind_of_order_is_decided_in_this_method": false}, "notes_on_the_results": {"notes": ["In the calculated order, spins are parallel out to 3.98 Å, and opposed in all of the Gd1–Gd1 pairs at 4.21 Å and in all of the Gd2–Gd2 pairs at 4.22 Å. An element's sites are numbered as they come in the structure. The real crystal's pattern can be another.", "It is an altermagnet, of d-wave type. No translation or inversion takes one spin's atoms to the other's, but a twofold screw rotation does. So the two spins' bands are split, with a sign that changes across two surfaces through Γ. Of the orders that were searched, the best that isn't an altermagnet lies within 0.5 meV per Gd of it, which is too close to rank. That compares the best order of each sort on the structure and k-points of the search's rougher runs, and so leaves out what each gains by relaxing. An order that alternates from cell to cell is no altermagnet. For each of the 5 distinct ways to double the cell, the one that is most like this order was also run, with no atom moved from this order's own relaxed structure. The lowest of those, which alternates across the (010) planes, lies within 0.5 meV per Gd of it, which is too close to rank. The energy that is given for the best other order counts the lowest of the doubled cells too.", "The splittings leave out spin–orbit coupling, and are between each band and the same band of the other spin at its k-point. A mean splitting is over a mesh of 251 k-points that is skewed to keep off the planes where symmetry allows no splitting. The largest splitting found in the top 1 eV of the filled states is 0.055 eV, between −0.78 and −0.73 eV from the valence top, at a point near k = (0.25, 0.63, 0.36). Bands are paired in order of energy, which understates a splitting where they cross. Here k is in the reciprocal axes of the conventional cell.", "The remaining notes are on the crystal's structure and ground state.", "The magnetic order is undecided, since the lowest states are too close to rank with confidence.", "The gap depends on the order: in r²SCAN and on the same k-points, another state, with a net moment of 7.0 μB per formula unit, has a gap that is 0.05 eV narrower."]}, "run_times": {"this_property": ["r²SCAN single point with band energies (20 atoms, 90 k-points, bands at 125 k-points, spin-polarised): 2.7 min on 16 vCPUs (Intel Xeon).", "r²SCAN single point, 6 runs (spin-polarised): from 17 s (20 atoms, 64 k-points) to 58 s (40 atoms, 32 k-points) on 16 vCPUs, summing to 2.7 min.", "Together these used 86 vCPU-minutes."]}}